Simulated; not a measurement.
{"material": "amorphous Si₇₂Ca₁₇Y₁₁ oxynitride with 39% N", "nominal_atomic_percent": {"Ca": 6.84, "N": 23.31, "O": 36.46, "Si": 28.97, "Y": 4.43}, "how_its_cells_were_made": "The learned potential PET-MAD-S 1.6 cooled 6 melts of about 101 atoms (starting temperature 3900 to 4100 K) at 85 to 91 K/ps, with its pressure corrected to DFT's, to 45% of their starting temperature, and then to 300 K in a few ps. VASP, in r²SCAN+rVV10 without spin, then relaxed each glass's atoms and volume at 0 K. Springs kept the hot anions from pairing. So fast a quench leaves more disorder than a real glass has, and the composition may really crystallise or unmix.", "cell": "Number 3 of 6. One cell's values scatter about the glass's.", "atoms_in_the_cell": {"Ca": 7, "N": 24, "O": 37, "Si": 30, "Y": 4}, "structure": {"method": "A learned potential's quench, last relaxed in r²SCAN+rVV10 by our DFT code.", "cubic_cell_side_angstrom": 11.014, "positions_angstrom": {"Ca": [[5.92, 4.72, 5.86], [1.4, 0.04, 3.88], [6.73, 8.76, 1.22], [1.8, 1.14, 0.63], [1.4, 3.5, 6.34], [5.75, 10.52, 7.75], [8.83, 9.77, 4.38]], "N": [[5.47, 7.43, 5.64], [3.63, 6.95, 3.59], [6.84, 9.78, 5.76], [8.25, 5.15, 1.58], [1.68, 7.53, 10.02], [10.35, 8.66, 0.22], [2.46, 1.53, 5.65], [8.52, 7.56, 5.8], [1.46, 6.85, 1.75], [9.93, 7.4, 8.54], [1.57, 5.04, 4.6], [0.48, 0.76, 7.74], [1.95, 4.48, 10.97], [10.43, 6.16, 10.99], [4.76, 9.59, 3.8], [3.5, 0.59, 7.73], [7.37, 5.28, 4.25], [6.4, 7.41, 2.91], [3.26, 8.9, 1.58], [5.86, 4.69, 1.95], [0.11, 4.55, 2.16], [4.54, 3.2, 7.02], [9.61, 9.75, 7.04], [1.32, 10.06, 6.06]], "O": [[9.2, 2.58, 6.71], [6.9, 8.0, 7.87], [8.06, 2.32, 4.41], [0.14, 7.69, 6.09], [2.74, 7.54, 6.2], [8.35, 5.05, 6.53], [5.2, 0.82, 5.66], [2.97, 2.24, 9.94], [7.96, 7.54, 10.41], [8.39, 10.36, 1.07], [4.52, 5.9, 7.48], [10.47, 10.13, 2.73], [2.93, 4.68, 2.39], [3.01, 0.43, 2.43], [4.43, 4.34, 9.64], [2.9, 10.78, 10.23], [5.67, 8.44, 10.26], [10.61, 3.2, 4.54], [1.63, 8.59, 3.94], [10.78, 4.52, 7.5], [7.58, 10.01, 9.4], [4.32, 4.4, 4.17], [10.15, 0.68, 5.19], [4.27, 8.63, 7.95], [7.09, 3.26, 10.73], [8.52, 4.01, 8.79], [5.38, 10.66, 1.3], [5.31, 0.86, 9.58], [5.39, 2.43, 3.33], [7.46, 2.32, 1.88], [4.11, 3.01, 1.08], [8.65, 1.48, 9.74], [9.71, 3.54, 0.09], [10.8, 0.23, 0.29], [6.86, 0.28, 3.62], [10.01, 5.76, 4.41], [2.38, 4.58, 8.01]], "Si": [[10.79, 10.79, 6.55], [3.4, 3.65, 10.71], [3.71, 0.88, 9.39], [3.97, 4.42, 8.05], [9.57, 7.45, 10.16], [4.09, 10.23, 2.23], [2.5, 7.87, 2.66], [0.69, 7.5, 0.34], [5.8, 10.59, 4.73], [4.22, 7.43, 6.89], [9.49, 2.21, 5.17], [9.81, 8.06, 7.0], [9.28, 4.07, 7.39], [7.15, 3.88, 1.23], [9.85, 4.92, 1.03], [4.59, 3.74, 2.56], [1.61, 5.13, 1.45], [6.9, 1.88, 3.36], [8.58, 5.94, 5.14], [8.59, 3.05, 10.05], [6.95, 8.17, 6.23], [1.99, 0.46, 6.92], [0.1, 4.7, 3.89], [7.02, 8.46, 9.41], [10.01, 10.11, 1.19], [1.5, 8.4, 5.59], [3.99, 1.74, 6.4], [3.03, 5.39, 3.92], [6.96, 5.82, 2.75], [5.1, 7.82, 3.93]], "Y": [[0.87, 5.7, 9.08], [9.9, 10.74, 9.28], [6.86, 0.72, 0.06], [3.48, 8.69, 10.21]]}}, "density": {"method": "The volume that VASP's r²SCAN+rVV10 gave after the learned potential's quench.", "known_error": "It was 4% from the measured density (root mean square) in 45 oxide glasses and dense films.", "g_per_cm3": 2.99}, "thermal_conductivity": {"method": "Calculated by the harmonic theory of Allen and Feldman, in r²SCAN+rVV10 without spin, by our plane-wave PAW DFT code. That relaxed the cell's atoms again at its volume, to 0.003 eV/Å, and found its force constants by perturbation theory, at 500 eV and Γ. They were interpolated to 4×4×4 wavevectors, with the long-ranged forces of the Born charges. A mode's diffusivity sums its couplings to the others by the heat flux, and we gave that sum's delta function a Gaussian's standard deviation of 1.5 meV, which is four spacings of the lower half of the modes. The modes have Bose–Einstein statistics, and the structure is frozen at every temperature. Anharmonicity, the long free paths of sound waves, any electrons' heat and a film's interfaces are left out.", "known_error": "It usually reads low, and it failed its check on films. For about 55 bulk oxide glasses at room temperature, it gave a median 0.8 of the measured value, and 0.65 to 1.1 for eight in ten. About a quarter of those were measured as diffusivities, which we multiplied by our own heat capacities. For 19 oxide and nitride films the median was 0.8 too, but that range was 0.5 to 1.6, and it predicted the changes between one laboratory's films no better than assuming none. In–Zn and In–Ga–Zn oxides read 0.45 to 0.75, and no oxide of Hf or Zr could be checked. Other temperatures are nearly unchecked, and the cold values can be much lower still, as Si₃N₄'s was at 100 K.", "at_300_k_w_per_m_k": 0.926, "along_x_y_and_z_at_300_k_w_per_m_k": [0.958, 0.832, 0.986], "by_temperature_w_per_m_k": {"100 K": 0.418, "150 K": 0.61, "200 K": 0.749, "250 K": 0.85, "300 K": 0.926, "400 K": 1.03, "500 K": 1.09, "600 K": 1.13}}, "dielectric_response": {"method": "Perturbation theory in r²SCAN+rVV10 by our DFT code, on a shifted 2×2×2 mesh, with the ions' part from the harmonic modes at Γ. One soft mode can dominate that part in a cell.", "known_error": "These weren't themselves checked against measurements. In 356 oxide cells both constants were a median 2% above those of a method in VASP, whose static constant erred by about 25% against measured oxides. That one was 1.6 to 1.8 times too high for five of nine films with much La or Zr, and only 0.4 to 0.6 of the four highest measured constants, those of Nb₂O₅, SrTa₂O₆, LaLuO₃ and a bismuth borate.", "electronic_dielectric_constant": 3.15, "static_dielectric_constant": 8.12, "mean_born_charges_e": {"Ca": 2.37, "N": -2.27, "O": -1.94, "Si": 3.17, "Y": 3.66}}, "run_times": ["r²SCAN+rVV10 relaxation, perturbation theory with a field and Allen–Feldman sums in our DFT code (102 atoms): 391 s on 16 vCPUs (AMD EPYC)."]}